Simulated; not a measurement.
{"formula": "Gd2Cr2C3", "space_group": "C2/m", "property": "magnetic moments under pressure", "method": {"name": "r²SCAN, from cells of slightly less and more volume with the shape and atoms relaxed, at 0 K", "program": "dft", "known_error": "In our tests of r²SCAN on three strongly magnetic metals, the net moment's fall with pressure was within 12% of the measured one in two of them, but three times too small in YFe₂, and in 29 crystals whose d ln m/d ln V was 1 or more, another meta-GGA found no magnetic order in half, and typically differed by a factor of two in the rest."}, "notes": ["The remaining notes are on the crystal's structure and ground state.", "r²SCAN puts the magnetic metals Cr, Fe and Co too low in energy beside many of their compounds, so one that has been made can seem unstable, most of all where that element is among its competing phases.", "r²SCAN can give a metal moments that are too large, or that the real one lacks, and can choose the wrong order."], "caution": "The crystal's structure or ground state is in some doubt; see the notes after the results.", "values": {"log_moment_slope_with_log_volume": 0.69, "hydrostatic_bulk_modulus_GPa": 147}, "structure": {"cell": {"a": 10.396, "b": 3.428, "c": 5.611, "beta": 105.18}, "sites": [["Gd", "4i", 0.3963, 0, 0.6807], ["Cr", "4i", 0.1575, 0, 0.8943], ["C", "2a", 0, 0, 0], ["C", "4i", 0.2899, 0, 0.2236]], "relaxed_in": "r²SCAN", "starting_structure": "a calculated one from the Materials Project"}, "ground_state": {"method": "r²SCAN", "program": "dft", "energy_above_hull_meV_per_atom": 10, "magnetic_order": "antiferromagnetic", "kind_of_order_is_decided_in_this_method": false}, "notes_on_the_results": {"notes": ["With 2% less and more volume (steps of 0.02 in ln V), and the shape and atoms relaxed, in the same magnetic order, the pressure changes by +3.07 and −2.80 GPa, which is a bulk modulus of 147 GPa. Each 1% of volume changes a by 0.33%, b by 0.40% and c by 0.29%, and the angles too.", "The integral of the spin density's size, which is 2.40 μB per atom, changes by −1.35% when squeezed and by +1.42% when stretched, so d ln m/d ln V is 0.69.", "The remaining notes are on the crystal's structure and ground state.", "The magnetic order is undecided, since the lowest states are too close to rank with confidence."]}, "run_times": {"this_property": ["r²SCAN relaxation in a fixed cell, 9 runs (14 atoms, 486 k-points, spin-polarised): from 35 s (2 steps) to 70 s (5 steps) on 16 vCPUs (AMD EPYC), summing to 7.5 min."]}}